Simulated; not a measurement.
{"formula": "YMgGaS4", "space_group": "Imma", "property": "refractive index and optical absorption", "method": {"name": "r²SCAN by independent particles, moved to HSE06's gap, without excitons, local fields, phonons or spin–orbit coupling", "program": "dft", "known_error": "In our tests on 54 crystals with direct gaps over 1.2 eV, it missed the refractive index measured below the gap by 3% on average, while Abbe numbers were about a quarter too high, and absorption near the edge was often only half the measured."}, "notes": ["The onsets share the error of HSE06's gap. In our tests on 150 semiconductors to which it gave 1 to 4 eV, HSE06 missed the measured gap by 0.3 eV on average, and was up to about 1 eV too narrow in ionic ones."], "caution": "Some of these results are doubtful; see the notes after them.", "structure": {"cell": {"a": 7.557, "b": 7.541, "c": 10.639}, "sites": [["Y", "4c", 0.25, 0.25, 0.25], ["Mg", "4a", 0, 0, 0], ["Ga", "4e", 0, 0.25, 0.6199], ["S", "8h", 0, 0.0055, 0.7533], ["S", "8i", 0.2413, 0.25, 0.9958]], "relaxed_in": "r²SCAN", "starting_structure": "a calculated one from the Alexandria database"}, "values": {"refractive_index_at_long_wavelengths": 2.39, "electronic_permittivity": 5.7, "refractive_index_at_589_nm": 2.5, "refractive_index_at_589_nm_by_polarisation": {"along a": 2.54, "along b": 2.47, "along c": 2.48}, "birefringence_at_long_wavelengths": 0.022, "birefringence_at_589_nm": 0.072, "abbe_number": null, "onset_of_direct_absorption_at_1_per_μm_eV": 1.59, "onset_above_band_gap_eV": 0.2, "onset_of_direct_absorption_at_10_per_μm_eV": 3.6, "direct_absorption_at_589_nm_per_μm": 1.0, "efficiency_of_an_ideal_solar_cell_0.5_μm_thick_by_direct_absorption_percent": 20.7}, "ground_state": {"method": "r²SCAN", "program": "dft", "energy_above_hull_meV_per_atom": 70, "magnetic_order": "none"}, "notes_on_the_results": {"notes": ["Every transition is moved up by 0.54 eV, which makes the least direct gap 1.39 eV, as in HSE06. That is also its band gap.", "The transition across r²SCAN's least direct gap, at Γ, is weak: its Kane energy 2|p|²/m is 0.42 eV, as a mean over polarisations (0.33 along a, 0.00 along b and 0.93 along c). That is summed over the 2 transitions within about 0.03 eV of the lowest. The first transition at that point whose mean Kane energy is 1 eV or more lies 2.20 eV higher.", "Some polarisation reaches 1 per μm at 1.49 eV, and at 2.82 eV all of them do, a spread of 1.33 eV. By axis, it is first reached at 2.82 eV along a, 1.49 eV along b and 1.54 eV along c.", "Up to 8 eV, the mean ε₂, smoothed by 0.1 eV, has a peak of 7.2 at 5.3 eV.", "Light of 589 nm lies above the direct gap, so the index there is the real part of a complex one, which we haven't tested and which can change fast with the wavelength. The mean index rises by 0.1014 from 656 to 486 nm, for an Abbe number of 14.8, which doesn't count, since the crystal absorbs at or near those wavelengths.", "Sunlight (AM1.5G) offers 33.5 mA/cm² above the band gap of 1.39 eV, of which a film 500 nm thick on a mirror, with no reflection at its front, absorbs 20.9. With only the radiative loss of a perfect absorber with that gap, a film's efficiency would be 20.7%.", "The remaining notes are on the crystal's structure and ground state.", "At its size, the gap in r²SCAN is typically 20 to 40% too narrow, by our tests, and can be under half the real one."]}, "run_times": {"this_property": ["HSE06 single point with band energies (14 atoms, 48 k-points, bands at 2 k-points): 23 s on 16 vCPUs (AMD EPYC).", "r²SCAN single point with independent-particle optics (14 atoms, 5×5×5 k-mesh, 126 bands, k·p interpolation between the k-points): 71 s on 4 vCPUs (AMD EPYC).", "r²SCAN single point with independent-particle optics (14 atoms, 5×5×5 k-mesh, 1 k-point for the optics, 31 empty bands): 26 s on 4 vCPUs (AMD EPYC).", "Together these used 13 vCPU-minutes."]}}